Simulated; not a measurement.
{"formula": "MgAl2O4", "space_group": "Cmcm", "property": "point defect", "of": {"defect": "O vacancy", "site": ["O", "8f", 0, 0.2699, 0.6101]}, "method": {"name": "HSE06 supercell at one k-point, with the atoms held where r²SCAN left them after a search in PBEsol, and corrected for its size", "program": "VASP 6.6.1, with our DFT code for the band gap and the permittivities, and pydefect 0.10.1 for the correction", "known_error": "Seven anion vacancies' levels were 0.5 eV from measured ones on average."}, "notes": ["The remaining notes are on the crystal's structure and ground state.", "The gap in r²SCAN is typically 20 to 30% too narrow, by our tests."], "caution": "Some of these results are doubtful; see the notes after them.", "structure": {"cell": {"a": 2.775, "b": 9.17, "c": 9.372}, "sites": [["Mg", "4c", 0, 0.1113, 0.25], ["Al", "8f", 0, 0.3656, 0.0731], ["O", "4a", 0, 0, 0], ["O", "4c", 0, 0.4518, 0.25], ["O", "8f", 0, 0.2699, 0.6101]], "relaxed_in": "r²SCAN", "starting_structure": "a calculated one from the Open Quantum Materials Database"}, "values": {"host_band_gap_eV": 7.12, "stable_charges": [2, 1, 0], "further_charges_may_be_stable": true, "transition_levels": [{"charges": "+2/+1", "above_valence_band_eV": 3.48, "below_conduction_band_eV": 3.64}, {"charges": "+1/0", "above_valence_band_eV": 3.86, "below_conduction_band_eV": 3.26}]}, "ground_state": {"method": "r²SCAN", "program": "our DFT code", "energy_above_hull_meV_per_atom": 97, "magnetic_order": "none"}, "notes_on_the_results": {"notes": ["Charges from +2 to 0 were calculated, in a supercell of 112 atoms whose images lie 10.7 Å apart. There, at one mean-value k-point, away from Γ, VASP relaxed eight defect structures with PBEsol, and then, with r²SCAN, the best at each charge that the defect held. A relaxation stops, often at its first step in the second functional, once it is predicted to gain under 4 meV more in the first or 8 meV in the second, and that gain is counted. One that runs out of steps may have up to 50 meV left. The size correction (after Kumagai and Oba) uses a static permittivity of 11.5 to 18.4 by axis. Of three sites it is on the one that is lowest at a charge of +2, by 0.28 and 1.04 eV in PBEsol. Its other charges were started only there, and on another site its levels may differ.", "VASP then ran HSE06 on three of the defect's structures and on the perfect cell, with the atoms held. Those are the states that were stable in r²SCAN or might become so, and the hybrid hasn't tested any other charge. The valence-band top is the perfect cell's highest level, moved by r²SCAN's step from its k-point to the true top, and the gap of 7.1 eV is HSE06's by our DFT code.", "As the Fermi level rises through the gap, the defect's charge goes from +2 to +1, then 0. (+2/+1) lies 3.48 eV above the valence-band top and 3.64 eV below the conduction-band bottom. (+1/0) lies 3.86 eV above the valence-band top and 3.26 eV below the conduction-band bottom. No negative state was found to be stable in the gap.", "Counting from the valence-band top, the study from r²SCAN's energies, in the same gap, has (+2/+1) at 3.55 eV; (+1/0) at 4.06 eV.", "At a charge of +2, its 3 nearest Al (at first 1.89 to 1.93 Å away) move about 0.2 Å outwards, and its 2 nearest Mg (at first 2.20 Å away) move about 0.25 Å outwards. At a charge of +1, with one unpaired electron, its 3 nearest Al (at first 1.89 to 1.93 Å away) move about 0.1 Å outwards, and its 2 nearest Mg (at first 2.20 Å away) move about 0.1 Å outwards. At a charge of 0, its 3 nearest Al (at first 1.89 to 1.93 Å away) move about 0.05 Å inwards, and its 2 nearest Mg (at first 2.20 Å away) move about 0.05 Å outwards.", "No run was made at a negative charge, since the search stops where PBEsol shows no level of the defect's own for more electrons, so such a state isn't ruled out.", "HSE06 often makes so wide a gap too narrow, by a few tenths of an eV or, in the widest, by over 2 eV, so levels may lie further from one edge or both than is given, and one just inside the true gap may be missed.", "The remaining notes are on the crystal's structure and ground state.", "The crystal lies 97 meV per atom above another structure of this formula, a measured one (COD 9005807) in space group Fd-3m."]}, "run_times": {"this_property": ["Our DFT code, r²SCAN single point (14 atoms, 80 k-points): 6 s on 4 vCPUs (AMD EPYC).", "Our DFT code, HSE06 single point with band energies (14 atoms, 40 k-points, bands at 3 k-points): 22 s on 16 vCPUs (AMD EPYC).", "Our DFT code, r²SCAN single point with band energies (14 atoms, 225 k-points, bands at 4 k-points): 14 s on 4 vCPUs (Intel Xeon).", "Our DFT code, r²SCAN DFPT Γ-point phonons, permittivity and Born charges with their ground state (14 atoms, 80 k-points, further k-points of its own for the field's response): 14 s on 16 vCPUs (AMD EPYC).", "pydefect, finite-size charge corrections, 10 runs: 1 to 2 s each on 4 vCPUs, summing to 19 s.", "Its runs, timed or not, include those on the perfect crystal, and the semilocal search for the defect's structures."]}}